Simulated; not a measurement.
{"material": "amorphous As₁₆Ge₁₄Se₇₀", "nominal_atomic_percent": {"As": 16.0, "Ge": 14.0, "Se": 70.0}, "how_its_cells_were_made": "A learned potential (a NEP) cooled 6 melts of about 100 atoms (starting temperature 1200 K) at 0.7 K/ps, under 0.3 GPa, and another, PET-MAD, annealed them. VASP, in r²SCAN+rVV10 without spin, then relaxed each glass's atoms and volume at 0 K. The melts were cooled under a load, which was chosen to bring six trial glasses near their measured densities. So fast a quench leaves more disorder than a real glass has, and the composition may really crystallise or unmix.", "cell": "Number 4 of 6. One cell's values scatter about the glass's.", "atoms_in_the_cell": {"As": 16, "Ge": 14, "Se": 70}, "structure": {"method": "A learned potential's quench, last relaxed in r²SCAN+rVV10 by our DFT code.", "cubic_cell_side_angstrom": 14.486, "positions_angstrom": {"As": [[14.01, 11.0, 2.88], [9.92, 0.87, 0.57], [11.66, 12.51, 12.13], [11.37, 1.82, 6.27], [9.13, 11.99, 9.05], [6.58, 2.0, 1.41], [6.1, 9.72, 1.87], [9.43, 0.79, 9.38], [0.62, 13.76, 5.52], [4.27, 10.75, 6.79], [5.03, 3.38, 7.14], [2.69, 4.95, 9.26], [0.32, 2.42, 11.07], [1.94, 13.74, 12.21], [12.6, 7.42, 3.11], [3.88, 12.77, 9.37]], "Ge": [[13.55, 9.9, 13.91], [8.2, 10.39, 4.17], [10.4, 7.73, 5.97], [8.61, 6.06, 12.65], [1.76, 2.46, 7.13], [0.59, 4.67, 2.72], [5.0, 14.05, 13.67], [12.22, 0.48, 3.19], [1.44, 4.68, 13.67], [8.42, 2.93, 6.65], [8.72, 7.61, 9.14], [3.09, 11.94, 1.38], [2.94, 6.79, 12.14], [10.8, 7.63, 14.17]], "Se": [[6.82, 0.35, 3.15], [11.97, 2.23, 0.48], [8.36, 6.94, 6.88], [0.9, 12.72, 1.93], [3.43, 4.46, 12.38], [13.56, 0.7, 1.26], [6.99, 0.83, 13.82], [13.97, 4.21, 12.42], [12.78, 13.41, 4.88], [5.88, 1.9, 4.6], [6.68, 10.7, 7.29], [7.56, 13.74, 9.37], [6.76, 8.8, 9.77], [9.86, 1.06, 11.75], [13.1, 5.52, 1.69], [8.33, 12.79, 12.9], [12.77, 2.4, 9.74], [3.91, 13.15, 6.96], [14.45, 0.57, 12.57], [0.06, 0.8, 7.32], [2.02, 7.16, 9.98], [11.04, 3.03, 11.18], [4.73, 6.76, 1.43], [8.85, 2.8, 1.52], [6.97, 2.97, 8.53], [8.05, 11.22, 1.96], [3.51, 10.39, 9.05], [6.11, 6.97, 11.17], [1.48, 7.02, 13.99], [7.29, 3.83, 4.76], [10.37, 9.96, 5.13], [10.89, 8.58, 1.83], [3.7, 14.24, 1.13], [2.5, 2.63, 4.89], [11.63, 2.65, 4.0], [4.4, 5.65, 7.69], [11.97, 7.75, 7.76], [0.5, 10.84, 12.25], [0.77, 4.49, 7.84], [0.31, 11.57, 6.57], [13.15, 11.18, 10.79], [4.05, 5.46, 3.37], [6.77, 4.77, 13.51], [3.34, 10.87, 13.78], [10.3, 13.84, 2.41], [11.92, 11.57, 14.34], [8.7, 8.34, 13.25], [1.63, 13.44, 9.83], [10.49, 3.9, 7.18], [11.14, 6.06, 4.49], [3.62, 1.97, 8.53], [0.29, 9.24, 1.39], [12.67, 8.0, 12.81], [9.03, 5.56, 10.33], [11.03, 13.46, 8.93], [6.85, 5.84, 1.14], [10.46, 5.31, 13.98], [3.85, 0.76, 11.98], [9.5, 11.26, 11.57], [1.04, 10.33, 4.71], [7.29, 12.13, 5.53], [10.68, 8.97, 9.29], [0.13, 2.98, 4.38], [1.75, 3.37, 1.11], [4.79, 8.18, 12.67], [1.97, 6.4, 3.68], [6.74, 8.54, 3.9], [5.7, 11.78, 13.29], [9.19, 0.77, 6.09], [4.25, 10.78, 3.09]]}}, "density": {"method": "The volume that VASP's r²SCAN+rVV10 gave after the learned potential's quench.", "known_error": "It was about 4% under the measured density in 32 chalcogenide glasses and films.", "g_per_cm3": 4.23}, "thermal_conductivity": {"method": "Calculated by the harmonic theory of Allen and Feldman, in r²SCAN+rVV10 without spin, by our plane-wave PAW DFT code. That relaxed the cell's atoms again at its volume, to 0.003 eV/Å, and found its force constants by perturbation theory, at 300 eV and Γ. They were interpolated to 4×4×4 wavevectors, with the long-ranged forces of the Born charges. A mode's diffusivity sums its couplings to the others by the heat flux, and we gave that sum's delta function a Gaussian's standard deviation of 0.39 meV, which is four spacings of the lower half of the modes. The modes have Bose–Einstein statistics, and the structure is frozen at every temperature. Anharmonicity, the long free paths of sound waves, any electrons' heat and a film's interfaces are left out.", "known_error": "It usually reads low, and it failed its check on changes. For about 35 chalcogenide glasses and films at room temperature, it gave a median of about 0.75 of the measured value, and 0.6 to 1.15 for eight in ten. Most bulk selenides read about 0.7, as did Ge₂Sb₂Te₅, the best-measured film, while one laboratory's films and two Te-rich glasses mostly read high. It followed the changes among bulk Ge–Ga–Se glasses, but among like tellurides it did worse than assuming none. Other temperatures are unchecked, and many such glasses soften or crystallise below 600 K.", "at_300_k_w_per_m_k": 0.146, "along_x_y_and_z_at_300_k_w_per_m_k": [0.179, 0.107, 0.153], "by_temperature_w_per_m_k": {"100 K": 0.13, "150 K": 0.139, "200 K": 0.143, "250 K": 0.145, "300 K": 0.146, "400 K": 0.147, "500 K": 0.148, "600 K": 0.148}}, "dielectric_response": {"method": "Perturbation theory in r²SCAN+rVV10 by our DFT code, on one shifted k-point, with the ions' part from the harmonic modes at Γ. One soft mode can dominate that part in a cell.", "known_error": "These weren't checked against measurements, and defect levels in a quenched cell's gap can inflate them. In 99 chalcogenide cells the electronic constant was a median 6% above that of a method in VASP, and the static one 9%. In this cell, the program warned that the k-points may be too few for this response.", "electronic_dielectric_constant": 7.05, "static_dielectric_constant": 11.8, "mean_born_charges_e": {"As": 1.78, "Ge": 2.47, "Se": -0.9}}, "run_times": ["r²SCAN+rVV10 relaxation, perturbation theory with a field and Allen–Feldman sums in our DFT code (100 atoms): 1,212 s on 16 vCPUs (AMD EPYC)."]}